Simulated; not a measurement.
{"formula": "Li4PbO4", "space_group": "Cmcm", "property": "surface energy and band edges", "of": {"face": "(1 1 2)", "termination": "Li, with 2 O at 0.40 Å beneath it as cut"}, "method": {"name": "r²SCAN on a slab, with HSE06 for the band edges that are marked so", "program": "dft", "known_error": "In our tests on ten faces, ionisation energies were on average 0.4 eV off in HSE06 and 0.8 in r²SCAN, and up to 1.1 and 1.7 too low (MgO), and seven faces' affinities 0.3 and 0.4 eV off on average, and up to 0.9 and 1.2; the surface energy is untested."}, "notes": ["The band edges are the crystal's own, and leave out the face's states in the gap.", "The cut breaks 14.3 Li–O (1.93 to 2.04 Å) and 2.9 Pb–O (2.08 Å) bonds per nm², for the two new faces together.", "The slab is bare and stoichiometric. A learned potential (PET-OMat) chose its cut and starting positions, from which r²SCAN relaxed it, with its middle held. A reconstruction may have been missed.", "The remaining notes are on the crystal's structure and ground state.", "The gap in r²SCAN is typically 20 to 30% too narrow, by our tests."], "caution": "Some of these results are doubtful; see the notes after them.", "structure": {"cell": {"a": 8.325, "b": 7.177, "c": 6.54}, "sites": [["Li", "8e", 0.1537, 0, 0], ["Li", "8g", 0.146, 0.2569, 0.25], ["Pb", "4c", 0, 0.6434, 0.25], ["O", "8f", 0, 0.2071, 0.0219], ["O", "8g", 0.2245, 0.5155, 0.25]], "relaxed_in": "r²SCAN", "starting_structure": "a measured one from the Crystallography Open Database", "slab": {"atoms": 108, "thickness_A": 16.8, "surface_cell": {"a": 5.5, "b": 12.79, "gamma": 82.7}}}, "values": {"surface_energy_J_per_m2": 1.13, "ionisation_energy_eV": 6.18, "electron_affinity_eV": 4.23, "ionisation_energy_hse06_eV": 6.95, "electron_affinity_hse06_eV": 3.94, "gap_at_face_eV": 1.09, "filled_surface_states_above_valence_top_eV": 0.85, "tensile_surface_stress_averaged_over_directions_N_per_m": 0.2, "outer_atoms_move_out_from_slab_middle_A": {"Li": 0.35}}, "ground_state": {"method": "r²SCAN", "program": "dft", "energy_above_hull_meV_per_atom": 0, "magnetic_order": "none"}, "notes_on_the_results": {"notes": ["Relaxing forms new Li–O bonds of 1.79 Å in place of severed ones.", "It moves Li atoms by up to 2.0 Å, so the values are of a face that has rearranged, and may no longer end as it was cut.", "The values leave out spin–orbit coupling, which takes the crystal's gap from 1.95 to 1.96 eV, and can move both band edges."]}, "run_times": {"this_property": ["The learned potential PET-OMat, first guess at the structure, which DFT may not use (18 atoms): 8 s on 4 vCPUs (AMD EPYC).", "The learned potential PET-OMat, screening and relaxations of candidate slabs, 3 runs (at most 128 atoms): from 2.5 min (1 face) to 6.7 min (13 faces) on 16 vCPUs (Intel Xeon), summing to 12 min.", "r²SCAN relaxation in a fixed cell, 6 runs (cell with vacuum): from 10 s (36 atoms, 9 k-points, 4 steps) to 44 s (108 atoms, 6 k-points, 7 steps) on 16 vCPUs, summing to 2.3 min.", "r²SCAN single point, 8 runs (cell with vacuum): from 7 s (54 atoms, 6 k-points) to 36 s (108 atoms, 8 k-points) on 16 vCPUs (Intel Xeon), summing to 2.7 min.", "r²SCAN single point, 4 runs: from 11 s (18 atoms, 72 k-points) to 25 s (36 atoms, 6 k-points, cell with vacuum) on 4 vCPUs (Intel Xeon), summing to 65 s.", "r²SCAN single point with band energies, 3 runs (cell with vacuum): from 34 s (54 atoms, 16 k-points, bands at 22 k-points) to 63 s (108 atoms, 8 k-points, bands at 22 k-points) on 16 vCPUs (Intel Xeon), summing to 2.6 min.", "r²SCAN single point with band energies, 2 runs (18 atoms, bands at 1 k-point): 8 s (48 k-points) and 10 s (64 k-points) on 4 vCPUs (Intel Xeon).", "HSE06 single point (18 atoms, 64 k-points): 15 s on 16 vCPUs (AMD EPYC).", "HSE06 single point, 3 runs (cell with vacuum): from 32 s (36 atoms, 6 k-points) to 61 s (72 atoms, 3 k-points) on 16 vCPUs, summing to 2.2 min.", "Together these used 5.9 vCPU-hours.", "These runs were for 3 cuts of its faces together."]}}